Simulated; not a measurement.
{"formula": "CrVMoO6", "space_group": "P4_2nm", "property": "magnetocrystalline anisotropy and orbital moments", "method": {"name": "r²SCAN with spin–orbit coupling, by second variation with a local stand-in for r²SCAN's exchange–correlation kernel in the spins' response", "program": "dft", "known_error": "On insulators with first-row d³ or high-spin d⁵ ions in our tests, it missed the measured anisotropy by up to 0.35 meV per magnetic atom."}, "notes": ["The finest k-mesh has 1,728 points, with 109 empty bands and a smearing of 0.1 eV.", "An element's sites are numbered as they come in the structure.", "The remaining notes are on the crystal's structure and ground state.", "The gap in r²SCAN+U may be too narrow, but a U on Mo or W can also open a gap in a crystal that is really a metal.", "r²SCAN+U can choose the wrong magnetic order, or give one to a crystal that really has none."], "caution": "Some of these results are doubtful; see the notes after them.", "values": {"anisotropy_constant_MJ_per_m3": null}, "structure": {"cell": {"a": 4.512, "c": 9.121}, "sites": [["Cr", "2a", 0, 0, 0], ["V", "2a", 0, 0, 0.3356], ["Mo", "2a", 0, 0, 0.665], ["O", "4c", 0.1946, 0.1946, 0.498], ["O", "4c", 0.1992, 0.1992, 0.1681], ["O", "4c", 0.2032, 0.2032, 0.8344]], "relaxed_in": "r²SCAN+U (U = 1 eV on Cr, 1 eV on V and 2.7 eV on Mo)", "starting_structure": "a calculated one from the Alexandria database"}, "ground_state": {"method": "r²SCAN+U", "program": "dft", "energy_above_hull_meV_per_atom": 0, "magnetic_order": "ferromagnetic"}, "notes_on_the_results": {"notes": ["None of the figures below is given as a value, since r²SCAN loses the gap that the crystal has in its ground state.", "Spin–orbit coupling is added to the collinear state by second variation. In r²SCAN the spin moments within atomic spheres are Cr 2.36, V 0.99, Mo 0.58, O3 −0.04 μB. This calculation leaves out the U, so its moments and gap differ from the ground state's. The net spin moment gives μ₀M = 0.63 T. The magnetic atoms are taken to be those of Cr, V and Mo.", "The spins come out lying in the plane at right angles to c. Along c they cost 0.0153 meV per magnetic atom more, so K = −0.079 MJ/m³, to within about 0.034 from the k-points and their smearing.", "Orbital moments within atomic spheres, in second variation, with the spins along c and then along a, and positive where parallel to the atom's spin: Cr −0.029 and −0.027; V −0.022 and −0.020; Mo −0.045 and −0.045 μB.", "The remaining notes are on the crystal's structure and ground state.", "The gap depends on the magnetic order: on the k-points of the final runs in r²SCAN+U, an order with opposed spins at +17.4 meV per Cr or V or Mo atom has a gap about 0.3 eV wider than the given order's."]}, "run_times": {"this_property": ["r²SCAN single point with force-theorem magnetic anisotropy (18 atoms, 72 k-points, spin-polarised): 2.1 min on 4 vCPUs (AMD EPYC).", "r²SCAN single point with force-theorem magnetic anisotropy, 2 runs (18 atoms, 216 k-points, spin-polarised): 61 s and 2.5 min (1,728-point k-mesh for the non-self-consistent bands) on 16 vCPUs (AMD EPYC).", "pymatgen, Ewald sums of magnetic dipoles: 1 s on 4 vCPUs (AMD EPYC).", "Together these used 65 vCPU-minutes."]}}